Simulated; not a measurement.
{"series": "Core levels of butyl compounds, BuX, as free molecules", "what_changes": "the head group X", "about": "These values are gathered from the members' own records, and the series may have further members that aren't given here. A pair of members is compared in the methods that have both. The methods disagree on it if two put it in opposite orders, each by more than any stated margin, and it's otherwise too close to tell if one is within that margin. Signs are counted likewise. A percentage is null where the mean size is within the margin. Agreement between methods doesn't show that they're right.", "quantities": [{"quantity": "C 1s binding energy from the vacuum level, in eV", "methods_and_checks": ["Plane-wave PAW DFT in VASP 6.6.1, as the difference of total energies with and without a core hole, corrected on a surface for the hole's periodic images. Each functional takes the same structure, which r²SCAN+rVV10 in our DFT code relaxed, mostly from a learned potential's proposal. Each element's binding energies are tied to one measured line, so the functionals' agreement on their size shows little, and it's their changes between members that test them. The runs have a frozen core, and on our test molecules r²SCAN's 2p shifts of Al, Si, P and S were on average 6 to 7% larger than all-electron PySCF's, by up to 0.6 eV, and some metals' were off by as large a share or more. A small shift whose initial- and final-state parts nearly cancel can be off by a larger one. A member with unlike atoms of an element gives the sort that its note names. Unless the quantity names an element, that atom can be of another element from one member to the next, as the one that binds comes first. Outside metals each face has its own zero, its vacuum level, so a change of binding energy between faces includes that of their potentials, and spectra wouldn't show it as it stands. Members can differ in their site and coverage, and their own records have the known errors."], "members": [{"member": "butane", "note": "1s of C bonded to 3 H and C", "r²SCAN": 290.47, "HSE06": 290.48, "RPBE": 290.44, "PBEsol": 290.51}, {"member": "BuNH2", "note": "1s of C bonded to 3 H and C", "r²SCAN": 290.55, "HSE06": 290.57, "RPBE": 290.51, "PBEsol": 290.58}, {"member": "BuOH", "note": "1s of C bonded to 3 H and C", "r²SCAN": 290.43, "HSE06": 290.44, "RPBE": 290.39, "PBEsol": 290.46}, {"member": "BuSH", "note": "1s of C bonded to 3 H and C", "r²SCAN": 290.64, "HSE06": 290.65, "RPBE": 290.6, "PBEsol": 290.67}, {"member": "BuPO3H2", "note": "1s of C bonded to 3 H and C", "r²SCAN": 290.63, "HSE06": 290.64, "RPBE": 290.58, "PBEsol": 290.65}], "agreement": {"margin": 0.1, "all methods": {"on_each_member's_sign": {"agree": 5, "disagree": 0}, "on_each_pair's_order": {"agree": 5, "disagree": 0, "too_close_to_tell": 5}}, "HSE06 against r²SCAN": {"on_each_member's_sign": {"agree": 5, "disagree": 0}, "on_each_pair's_order": {"agree": 5, "disagree": 0, "too_close_to_tell": 5}, "mean_difference": 0.012, "mean_absolute_difference_as_percent_of_the_mean_size": 0.0, "mean_absolute_difference_in_changes_between_members_as_percent_of_their_mean_size": 3.4}, "RPBE against r²SCAN": {"on_each_member's_sign": {"agree": 5, "disagree": 0}, "on_each_pair's_order": {"agree": 5, "disagree": 0, "too_close_to_tell": 5}, "mean_difference": -0.04, "mean_absolute_difference_as_percent_of_the_mean_size": 0.0, "mean_absolute_difference_in_changes_between_members_as_percent_of_their_mean_size": 6.9}, "PBEsol against r²SCAN": {"on_each_member's_sign": {"agree": 5, "disagree": 0}, "on_each_pair's_order": {"agree": 5, "disagree": 0, "too_close_to_tell": 5}, "mean_difference": 0.03, "mean_absolute_difference_as_percent_of_the_mean_size": 0.0, "mean_absolute_difference_in_changes_between_members_as_percent_of_their_mean_size": 6.9}}}, {"quantity": "O 1s binding energy from the vacuum level, in eV", "methods_and_checks": ["Plane-wave PAW DFT in VASP 6.6.1, as the difference of total energies with and without a core hole, corrected on a surface for the hole's periodic images. Each functional takes the same structure, which r²SCAN+rVV10 in our DFT code relaxed, mostly from a learned potential's proposal. Each element's binding energies are tied to one measured line, so the functionals' agreement on their size shows little, and it's their changes between members that test them. The runs have a frozen core, and on our test molecules r²SCAN's 2p shifts of Al, Si, P and S were on average 6 to 7% larger than all-electron PySCF's, by up to 0.6 eV, and some metals' were off by as large a share or more. A small shift whose initial- and final-state parts nearly cancel can be off by a larger one. A member with unlike atoms of an element gives the sort that its note names. Unless the quantity names an element, that atom can be of another element from one member to the next, as the one that binds comes first. Outside metals each face has its own zero, its vacuum level, so a change of binding energy between faces includes that of their potentials, and spectra wouldn't show it as it stands. Members can differ in their site and coverage, and their own records have the known errors."], "members": [{"member": "BuOH", "note": "1s of O bonded to H and C", "r²SCAN": 538.64, "HSE06": 538.64, "RPBE": 538.6, "PBEsol": 538.71}, {"member": "BuPO3H2", "note": "1s of O bonded to P", "r²SCAN": 536.72, "HSE06": 536.7, "RPBE": 536.61, "PBEsol": 536.82}], "agreement": {"margin": 0.1, "all methods": {"on_each_member's_sign": {"agree": 2, "disagree": 0}, "on_each_pair's_order": {"agree": 1, "disagree": 0}}, "HSE06 against r²SCAN": {"on_each_member's_sign": {"agree": 2, "disagree": 0}, "on_each_pair's_order": {"agree": 1, "disagree": 0}, "mean_difference": -0.01, "mean_absolute_difference_as_percent_of_the_mean_size": 0.0, "mean_absolute_difference_in_changes_between_members_as_percent_of_their_mean_size": 1.0}, "RPBE against r²SCAN": {"on_each_member's_sign": {"agree": 2, "disagree": 0}, "on_each_pair's_order": {"agree": 1, "disagree": 0}, "mean_difference": -0.075, "mean_absolute_difference_as_percent_of_the_mean_size": 0.0, "mean_absolute_difference_in_changes_between_members_as_percent_of_their_mean_size": 3.6}, "PBEsol against r²SCAN": {"on_each_member's_sign": {"agree": 2, "disagree": 0}, "on_each_pair's_order": {"agree": 1, "disagree": 0}, "mean_difference": 0.085, "mean_absolute_difference_as_percent_of_the_mean_size": 0.0, "mean_absolute_difference_in_changes_between_members_as_percent_of_their_mean_size": 1.6}}}]}